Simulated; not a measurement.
{"step": "CH3OH* → CH3* + OH*", "covered_by": "(EtCp)*, 2 in the cell, or 1.3 a nm²", "abbreviations": {"EtCp": "ethylcyclopentadienyl, C7H9"}, "face": "Ru(0001)", "about": "Part of a network of reactions for the thermal atomic layer deposition of Ru on itself. The slab was cut from the crystal at rev-vdW-DF2's lattice (a = 2.711, c = 4.276 Å), and is 6.4 Å thick, with its lowest 50% of atoms held. In rev-vdW-DF2's tests of this slab with Cl, CO and an adatom, a finer k-mesh than the energies' moved an energy of adsorption by up to 0.01 eV (0.5%), a wider cell (where the site was the same) by 0.01 eV (0.6%), and more held layers by 0.07 eV (3.3%), where the percentages are of those energies' mean size.", "method": "Plane-wave PAW DFT in our DFT code. rev-vdW-DF2 made the structures and vibrations, from starts that learned potentials proposed, and r²SCAN+rVV10, optB88-vdW and RPBE are single points on those structures. optB88-vdW is close kin to rev-vdW-DF2, so their agreement shows little. RPBE has no dispersion, so it binds large fragments too weakly, to the slab and to each other. A star marks what is adsorbed. Energies are electronic, with no zero-point energy unless they say so. PET-MAD ran with D3 dispersion. The slab is Ru100, with its lowest 50 atoms held, in a cell of 1.59 nm² by 25 Å, with a dipole correction. Its k-mesh is 2×2 shifted for structures and 3×3 shifted for energies, which are extrapolated from a Gaussian smearing of 0.2 eV. Each energy had a search for lower electronic states. rev-vdW-DF2's also tested for a magnet, and the other methods have spin only where it found one. In a bond or a structure the slab's atoms are marked (s) and the layer's (l), and z is from the slab's highest atom under the layer alone. Atoms count as bonded within 1.22 times the sum of their covalent radii plus 0.1 Å, and hollows of different stacking aren't told apart. Wavenumbers are with the slab held still, so by the reduced mass the stretch of a bond to one of its atoms is too low, by up to about half where that atom is much the lighter. The layer is held still too, so the stretch of a heavy atom's bond to one of its light atoms can be several times too low. The layer's copies are spectators, and whatever the equation names is added to them. Every structure has that same count, which stay whole on the slab but are arranged anew, and its energy is taken against the layer alone, as its own search arranged it, which needn't be the lowest way. What is added can squeeze the spectators into the rest of a small cell, which can cost more than on a wide face at this coverage. Only a metal atom that is added, bare or in a complex, may bond to spectators, and not if one of its ligands is their like. Any other bond to one counts as another species, and so as another step. Whether such a layer would form, or last at a process's temperature, isn't tested here. Each reactant and product is at its lowest found, in a cell of its own with the whole layer.", "the_layer_alone_in_rev-vdW-DF2": {"copies_by_their_bonds": {"C to 1 Ru (×5)": 2}}, "search": "The learned potential PET-MAD began 36 scans and 80 guesses with the bonds half made, tried tops in 64 further arrangements of the spectators, and refined the lowest. DFT tried 4 of its lowest paths, and a lower one may exist. Moves between sites, of the spectators too, are taken to be faster than the step.", "known_errors": ["Against 15 barriers of small molecules on Ru, Rh, Ir and NiAl, derived from measurements (three are those of functionals that match molecular beams, one of them RPBE), the mean absolute error was 0.41 eV (46% of the mean size) in rev-vdW-DF2, 0.50 (55%) in r²SCAN+rVV10, 0.35 (39%) in optB88-vdW and 0.16 (18%) in RPBE. On average rev-vdW-DF2 put the 7 from the gas 0.56 eV (77%) too low, the 5 splittings on the surface 0.29 eV (31%) too low and the 3 recombinations 0.28 eV (22%) too high. In rev-vdW-DF2, 29 differences between them of over 0.2 eV (0.87 on average) were 58% off, and 86% had the right sign. So rev-vdW-DF2 missed our pass mark (0.2 eV and 25%, with differences under 50% off and 85% right in sign). RPBE met it. Trends between faces are barely tested. No measured case had a halogen, a precursor or a large ligand, or was on Mo or a silicide.", "That check is of clean faces. Among spectators only two values were checked, water's binding among O on Ru and CO's barrier to burning among O on Rh (with 0.44 of a layer, against the measured 0.5), and the mean absolute error was 0.18 eV (20% of the mean size) in rev-vdW-DF2, 0.33 (37%) in r²SCAN+rVV10, 0.18 (21%) in optB88-vdW and 0.27 (30%) in RPBE. These are too few for a pass.", "A lower arrangement may exist. A fragment that is no step's reactant has seldom had such a start.", "Of 161 random states and tops on covered faces, a search twice as long from another seed found one lower by over 0.1 eV for 29 (18%), by 1.12 eV at most, and only a higher one for 25. It found one for 1 of the 2 that had none.", "In 14 random cases with no spin in the narrower cells, VASP's r²SCAN+rVV10 gave the saddles' heights over their two ends within 0.008 eV of this program's on average (1.0% of their mean size), and 0.04 eV at worst."], "outcome": "On the lowest proposed path DFT couldn't converge this step's saddle, so the barrier is only an estimate, which may be too high or too low. The top is no stationary point: DFT relaxed it with its reacting coordinates held where PET-MAD's path was highest, and with springs on any other bond within the adsorbate that was about to part. ", "top_above_the_reactants_eV": {"clean": {"rev-vdW-DF2": 1.68, "r²SCAN+rVV10": 1.83, "optB88-vdW": 1.67, "RPBE": 1.82}}, "top_above_the_free_molecule_eV": {"clean": {"rev-vdW-DF2": 0.92, "r²SCAN+rVV10": 0.91, "optB88-vdW": 0.88, "RPBE": 1.7}}, "top_above_the_products_eV": {"clean": {"rev-vdW-DF2": 2.64, "r²SCAN+rVV10": 2.95, "optB88-vdW": 2.5, "RPBE": 2.38}}, "reaction_energy_eV": {"covered": {"rev-vdW-DF2": -0.86, "r²SCAN+rVV10": -1.01, "optB88-vdW": -0.76, "RPBE": -0.41, "range": "0.60 eV, 79% of their mean size (0.25 eV without RPBE)", "signs": "agree"}, "clean": {"rev-vdW-DF2": -0.96, "r²SCAN+rVV10": -1.12, "optB88-vdW": -0.83, "RPBE": -0.56}}, "in_rev-vdW-DF2": {"apart": {"CH3OH*": "O to 1 Ru", "CH3*": "C to 3 Ru", "OH*": "O to 2 Ru"}, "at_the_top": {"bonds_to_the_slab_Å": {"C1–Ru(s)": [2.13], "H3–Ru(s)": [1.69], "O5–Ru(s)": [2.29, 2.33]}, "own_bonds_Å": {"C1–H2": 1.1, "C1–H3": 1.29, "C1–H4": 1.1, "C1–O5": 1.71, "O5–H6": 0.99}, "bader_charge_e": -0.34, "bader_charges_e": {"C1": 0.05, "H2": 0.03, "H3": -0.02, "H4": 0.04, "O5": -0.97, "H6": 0.53}, "work_function_eV": {"the_layer_alone": 4.08, "with_it": 3.7}, "wavenumbers_cm-1": "373i 181i 105 192 195 230 313 440 766 839 1096 1155 1316 1343 1742 2943 3016 3428", "to_the_nearest_spectators_Å": ["H2–H(l) 2.91", "H3–H(l) 3.13"], "structure_Å": "C1 0.00 0.00 2.09; H2 -0.39 0.84 2.69; H3 1.04 0.57 1.59; H4 0.50 -0.75 2.72; O5 -1.46 -0.84 1.78; H6 -1.97 -1.11 2.58; Ru(s) 0.48 0.25 0.03; Ru(s) -0.93 -2.11 -0.09; Ru(s) -2.27 0.21 -0.09; H(l) 0.03 3.72 2.56; H(l) 3.58 2.14 2.52"}}, "notes": ["Some of the clean face's values are from a cell of another width."], "run_times": ["a search for a fragment's layers with the learned potential PET-MAD (244 atoms): 4,527 s on 16 vCPUs (AMD EPYC).", "anneals by molecular dynamics, and relaxations with a learned potential, and not DFT (132 atoms): 118 s on one shared H100.", "relaxations with a learned potential, and not DFT (132 atoms): 2 s on one shared H100.", "rev-vdW-DF2 relaxation of a slab in our DFT code, 4 runs (132 atoms): 571 to 856 s each on 16 vCPUs (AMD EPYC).", "rev-vdW-DF2 single point on a slab in our DFT code, with a search for lower electronic states, 4 runs (132 to 138 atoms): 70 to 1,612 s each on 16 vCPUs (AMD EPYC, Intel Xeon).", "a search for a fragment's poses with the learned potential PET-MAD (106 atoms): 218 s on 16 vCPUs (AMD EPYC).", "a search for a step's saddles with the learned potential PET-MAD, 2 runs (106 to 138 atoms): 7,180 to 7,549 s each on 16 vCPUs (Intel Xeon).", "a search for a fragment's poses among spectators with the learned potential PET-MAD (138 atoms): 512 s on 16 vCPUs (AMD EPYC).", "rev-vdW-DF2 search for a saddle and its ends in our DFT code, with the learned potential PET-MAD choosing the steps (138 atoms): 14,872 s on 16 vCPUs (AMD EPYC).", "r²SCAN+rVV10 single point on a slab in our DFT code, with a search for lower electronic states, 2 runs (132 to 138 atoms): 447 to 1,544 s each on 16 vCPUs (Intel Xeon).", "optB88-vdW single point on a slab in our DFT code, with a search for lower electronic states, 2 runs (132 to 138 atoms): 393 to 627 s each on 16 vCPUs (Intel Xeon).", "RPBE single point on a slab in our DFT code, with a search for lower electronic states, 2 runs (132 to 138 atoms): 130 to 176 s each on 16 vCPUs (Intel Xeon).", "rev-vdW-DF2 force constants of an adsorbate by finite differences in our DFT code (138 atoms): 1,540 s on 16 vCPUs (Intel Xeon)."]}